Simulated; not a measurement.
{"formula": "NiSe2", "space_group": "Pa-3", "property": "magnetic ground state among collinear orders", "method": {"name": "r²SCAN", "program": "dft", "known_error": "On insulators without a U in our tests, it told rightly whether a magnet has a net moment or is an antiferromagnet in 124 of 135, missed measured ordered moments by 0.4 μB on average, and gave an order to 9 of 22 that really have none. Its competing phases and elements may have used one too. Put on one zero, their energies agreed within 0.13 meV per atom in nine of ten, but about one magnetic run in fifty ended in another state."}, "notes": ["The moments are spins alone, and a site's is that within a sphere whose radius is about 0.4 of its atom's shortest bond.", "r²SCAN's large moments can open a gap in a chalcogenide or pnictide of Fe, Co or Ni that is really a metal, as FeSe is, though a real gap may also be over twice as wide."], "caution": "Some of these results are doubtful; see the notes after them.", "values": {"magnetic_order": "antiferromagnetic", "kind_of_order_is_decided_in_this_method": true, "net_moment_μB_per_formula_unit": 0.0, "site_moments_μB": {"Ni": [1.22, -1.22], "Se": [0.05, -0.05]}, "list_of_orders": [{"order": "the ground state's order (spins opposed in 2/3 of the Ni–Ni pairs at 4.28 Å and 1/3 at 6.05 Å)", "energy_meV_per_magnetic_atom": -119}, {"order": "spins opposed in 2/3 of the Ni–Ni pairs at 4.28 Å and none at 6.05 Å", "energy_meV_per_magnetic_atom": -118}, {"order": "spins opposed in half of the Ni–Ni pairs at 4.28 Å and all at 6.05 Å", "energy_meV_per_magnetic_atom": -104}, {"order": "spins opposed in half of the Ni–Ni pairs at 4.28 Å and 2/3 at 6.05 Å", "energy_meV_per_magnetic_atom": -102}, {"order": "parallel spins", "energy_meV_per_magnetic_atom": 0}]}, "structure": {"cell": {"a": 6.034}, "sites": [["Ni", "4a", 0, 0, 0], ["Se", "8c", 0.3861, 0.3861, 0.3861]], "relaxed_in": "r²SCAN", "starting_structure": "a measured one from the Crystallography Open Database"}, "measured": ["Measurements find no magnetic order, down to 1.6 K, by NMR and magnetic susceptibility (a Pauli paramagnet; Inoue et al., Journal of the Physical Society of Japan, 1980)."], "ground_state": {"method": "r²SCAN", "program": "dft", "energy_above_hull_meV_per_atom": 0}, "notes_on_the_results": {"notes": ["By their coarse meshes of k-points, the list's energies can be several meV off.", "Spins are opposed in 2/3 of the Ni–Ni pairs at 4.27 Å and in 1/3 at 6.03 Å.", "This is the lowest state found from eight collinear starts. The list's distances and energies, per Ni, are from rougher runs with fewer k-points, on the structure relaxed from parallel spins. With the two compared states relaxed and with the full k-points, this state lies 122 meV per Ni below parallel spins. The list leaves out further states, from −85 up. In the list, the states at −118 and 0 are metals.", "In its magnetic order, a distortion strains the crystal by up to 0.2% and shifts atoms by up to 0.02 Å, which is averaged out in the structure that is given. Before that averaging, Ni has 6 Se (2 at 2.50, 1 at 2.53 and 3 at 2.54 Å)."]}}